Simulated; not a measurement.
{"formula": "EuIrIn4", "space_group": "Pmma", "property": "altermagnetism and spin splitting", "method": {"name": "r²SCAN", "program": "dft", "known_error": "Its classing of a given order agreed with a second analysis for all 137 antiferromagnets in our tests, so it is as sure as the calculated order and structure."}, "notes": ["The values leave out spin–orbit coupling.", "The remaining notes are on the crystal's structure and ground state.", "r²SCAN puts Eu's filled 4f levels too high, which narrows the gap of a compound of divalent Eu or closes it, and its volume can be 5% too small.", "r²SCAN can choose the wrong magnetic order in a metal."], "caution": "The crystal's structure or ground state is in some doubt; see the notes after the results.", "structure": {"cell": {"a": 8.597, "b": 4.346, "c": 7.564}, "sites": [["Eu", "2e", 0.25, 0, 0.3928], ["Ir", "2e", 0.25, 0, 0.8039], ["In", "2a", 0, 0, 0], ["In", "2f", 0.25, 0.5, 0.0616], ["In", "4j", 0.0652, 0.5, 0.687]], "relaxed_in": "r²SCAN", "starting_structure": "a calculated one from the Open Quantum Materials Database"}, "values": {"is_altermagnet": false, "largest_spin_moment_within_a_sphere_μB": 6.82}, "ground_state": {"method": "r²SCAN", "program": "dft", "energy_above_hull_meV_per_atom": 5, "magnetic_order": "antiferromagnetic", "kind_of_order_is_decided_in_this_method": false}, "notes_on_the_results": {"notes": ["In the calculated order, spins are parallel out to 6.32 Å, and opposed in all of the Eu–Eu pairs at 7.33 Å and in all at 7.56 Å. The real crystal's pattern can be another.", "It isn't an altermagnet, since a translation takes one spin's atoms to the other's, which makes the two spins' bands the same at every k-point. None of the orders that were searched is one.", "The remaining notes are on the crystal's structure and ground state.", "The magnetic order is undecided, since the lowest states are too close to rank with confidence.", "Spin–orbit coupling takes the ground state's density of states at the Fermi level from 0.41 to 0.56 per eV per atom."]}}